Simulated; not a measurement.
{"formula": "CuAsO2", "space_group": "C2", "property": "second-order optical susceptibility", "method": {"name": "r²SCAN perturbation theory to third order, for the electrons at low frequency with the ions held", "program": "The DFT code, with our own scripts for the figures over directions", "known_error": "In our tests on 17 crystals with gaps over 1.5 eV in r²SCAN, a main entry was typically 15% from the one measured with infrared light and at worst 3 times it, in NaNO₂, and small entries were far rougher."}, "notes": ["The response has local fields but no excitons, and keeps r²SCAN's own gap, which is about 2.2 eV on its k-mesh, though a mesh can miss the band edges.", "d is half of χ⁽²⁾, in Voigt's notation with x along a, y along b and z normal to both. Symmetry, and Kleinman's at low frequency, gives the entries that aren't listed, and all change sign in the inverted crystal.", "A powder's d is Kurtz and Perry's root mean square over orientations, which ignores phase matching. The largest d is a size, without its sign.", "Copper's filled 3d levels lie too high in r²SCAN, which often makes the gap far too narrow, so the electrons' response may be several times too large.", "The remaining notes are on the crystal's structure and ground state.", "r²SCAN binds monovalent Cu in oxides too weakly against divalent Cu and the metal, by about 0.1 eV for each Cu atom in our test against measurement. So it makes Cu₂O unstable against CuO and Cu, though the real one is stable.", "r²SCAN puts Cu's and Ag's filled d levels too high, so such a compound's gap is typically 0.8 to 1.5 eV too narrow, and can close."], "structure": {"cell": {"a": 8.594, "b": 4.775, "c": 6.131, "beta": 111.03}, "sites": [["Cu", "4c", 0.1318, 0, 0.3233], ["As", "4c", 0.1462, 0.9941, 0.8204], ["O", "4c", 0.2426, 0.3825, 0.3442], ["O", "4c", 0.2411, 0.3423, 0.8921]], "relaxed_in": "r²SCAN", "starting_structure": "a calculated one from the Alexandria database"}, "values": {"powder_d_pm_per_V": 3.86, "largest_d_with_pump_and_harmonic_polarised_alike_pm_per_V": 6.84, "light_polarised_for_that_d": "at θ = 71° from z and φ = 142° from x", "d_pm_per_V": {"d16": -4.93, "d14": 2.08, "d23": -1.19, "d22": -0.39}, "refractive_indices_for_light_polarised": {"along b": 2.047, "at θ = 36° from z and φ = 180° from x": 2.206, "at θ = 54° from z and φ = 0° from x": 2.247}, "miller_ratio_pm_per_V": 0.076}, "ground_state": {"method": "r²SCAN", "program": "dft", "energy_above_hull_meV_per_atom": 73, "magnetic_order": "none"}, "notes_on_the_results": {"notes": ["Miller's ratio is the powder's d over the cube of the mean linear susceptibility. The run bounds its own numerical error at 0.05 pm/V in an entry of d."]}, "run_times": {"this_property": ["r²SCAN DFPT Raman tensors and χ⁽²⁾ with their ground state (8 atoms, 100 k-points, further k-points of its own for the field's response): 34 s on 16 vCPUs (AMD EPYC)."]}}